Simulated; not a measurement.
{"formula": "CsCN7", "space_group": "P2_12_12_1", "property": "refractive index and optical absorption", "method": {"name": "r²SCAN by independent particles, moved to HSE06's gap, without excitons, local fields, phonons or spin–orbit coupling", "program": "dft", "known_error": "In our tests on 54 crystals with direct gaps over 1.2 eV, it missed the refractive index measured below the gap by 3% on average, while Abbe numbers were about a quarter too high, and absorption near the edge was often only half the measured."}, "notes": ["Local fields, which are strong in a molecule or a molecular ion, would lower the index most along its bonds, and can halve the birefringence.", "Coordinates of k are in the reciprocal axes of the conventional cell.", "The remaining notes are on the crystal's structure and ground state.", "The gap in r²SCAN is typically 20 to 30% too narrow, by our tests."], "values": {"refractive_index_at_long_wavelengths": 1.74, "electronic_permittivity": 3.01, "refractive_index_at_589_nm": 1.77, "refractive_index_at_589_nm_by_polarisation": {"along a": 1.66, "along b": 1.86, "along c": 1.8}, "birefringence_at_long_wavelengths": 0.193, "birefringence_at_589_nm": 0.206, "abbe_number": 28, "onset_of_direct_absorption_at_1_per_μm_eV": 4.79, "onset_above_band_gap_eV": 0.2, "onset_of_direct_absorption_at_10_per_μm_eV": 4.79, "direct_absorption_at_589_nm_per_μm": 0, "efficiency_of_an_ideal_solar_cell_0.5_μm_thick_by_direct_absorption_percent": 0.0}, "structure": {"cell": {"a": 4.32, "b": 7.229, "c": 18.715}, "sites": [["Cs", "4a", 0.0808, 0.1415, 0.1723], ["C", "4a", 0.1746, 0.8425, 0.887], ["N", "4a", 0.0409, 0.0413, 0.4761], ["N", "4a", 0.0439, 0.4273, 0.9874], ["N", "4a", 0.0462, 0.0018, 0.8663], ["N", "4a", 0.0767, 0.6974, 0.8495], ["N", "4a", 0.1087, 0.1801, 0.4416], ["N", "4a", 0.1259, 0.2712, 0.6968], ["N", "4a", 0.1442, 0.4505, 0.6868]], "relaxed_in": "r²SCAN", "starting_structure": "a measured one from the Crystallography Open Database"}, "ground_state": {"method": "r²SCAN", "program": "dft", "energy_above_hull_meV_per_atom": 363, "magnetic_order": "none"}, "notes_on_the_results": {"notes": ["Every transition is moved up by 0.97 eV, which makes the least direct gap 4.79 eV, as in HSE06. The band gap in HSE06 is 4.59 eV, and without phonons nothing is absorbed between the two.", "The transition across r²SCAN's least direct gap, at a point near k = (0.43, 0, 0), is weak: its Kane energy 2|p|²/m is 0.19 eV, as a mean over polarisations (0.18 along a, 0.24 along b and 0.15 along c). Several states lie at each end, and the Kane energy is summed over those at one end. The first transition at that point whose mean Kane energy is 1 eV or more lies 0.71 eV higher. But absorption is strong just above that gap, so the transition across the least direct gap doesn't describe the edge.", "Up to 12 eV, the mean ε₂, smoothed, has 5 peaks, of which the lowest in energy and the most prominent are 6.7 at 5.6 eV, 3.2 at 6.3 eV, 6.5 at 7.6 eV and 1.7 at 9.8 eV.", "The onsets share the error of HSE06's gap. In our tests on crystals other than halides to which it gave 4 to 6 eV, HSE06 missed 14 measured band gaps by 0.4 eV on average, nearly always too narrow, and 28 edges of absorption by as much, either way."]}, "run_times": {"this_property": ["HSE06 single point with band energies (36 atoms, 15 k-points, bands at 9 k-points): 91 s on 16 vCPUs (AMD EPYC).", "r²SCAN single point with independent-particle optics, 2 runs (36 atoms, 30 k-points): 80 s (1 k-point for the optics, 66 empty bands) and 20 min (119 empty bands) on 4 vCPUs (AMD EPYC).", "Together these used 1.8 vCPU-hours."]}}